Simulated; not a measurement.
{"formula": "GdRu2SiP", "space_group": "I4mm", "property": "band gap", "method": {"name": "HSE06, without phonons or spin–orbit coupling", "program": "dft", "known_error": "In our tests HSE06 closed several narrow gaps, of up to 0.3 eV, and an optical one of 0.75 eV. A zero can also be false where the real crystal has a lower symmetry."}, "notes": ["The run keeps the crystal's symmetry, so it could miss a gap that needs orbitals or charges to order.", "The remaining notes are on the crystal's structure and ground state.", "r²SCAN can choose the wrong magnetic order in a metal."], "structure": {"cell": {"a": 4.104, "c": 9.613}, "sites": [["Gd", "2a", 0, 0, 0], ["Ru", "4b", 0, 0.5, 0.2457], ["Si", "2a", 0, 0, 0.3695], ["P", "2a", 0, 0, 0.6296]], "relaxed_in": "r²SCAN", "starting_structure": "a calculated one from the Open Quantum Materials Database"}, "values": {"band_gap_eV": 0.0}, "ground_state": {"method": "r²SCAN", "program": "dft", "energy_above_hull_meV_per_atom": 0, "band_gap_eV": 0.0, "magnetic_order": "antiferromagnetic"}, "run_times": {"this_property": ["HSE06 single point with band energies, 2 runs (10 atoms, 135 k-points, bands at 9 k-points, spin-polarised): 38 to 39 s each on 16 vCPUs (AMD EPYC).", "PBEsol+U single point, 2 runs (10 atoms, 25 k-points, spin-polarised): 4 to 5 s each on 4 vCPUs (AMD EPYC).", "PBEsol+U search for the lowest filling of the orbitals (10 atoms, 25 k-points, spin-polarised, light settings): 4 s on 4 vCPUs (AMD EPYC).", "Together these used 21 vCPU-minutes."]}}